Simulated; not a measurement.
{"property": "binding of a point defect to a dislocation", "host": "InP", "host_structure": "zinc-blende", "dislocation": "30° Shockley partial", "burgers_vector": "1/6⟨112⟩, 2.41 Å long", "line": "⟨110⟩", "glide_plane": "{111}", "core": "P core", "form": "glide set, with its core atoms paired along the line", "defect": "As in place of In", "series": ["Substitutes for In, and its vacancy, at the 30° Shockley partial (P core) in InP, by defect", "As in place of In at the dislocations of InP, by dislocation"], "definition": "The defect's energy in the perfect crystal less that at its best place found at the core, each over the same cell without it, so that a positive value means attraction. The defect is defined by the atoms added and removed, and may take any shape. The main value has the Fermi level at the middle of each method's own gap, and on each side the charge that HSE06 makes stable there, among those found. The cores' own bands keep their filling.", "cell": "A periodic cell of 576 atoms, 16.7 Å long along the line, has two straight dislocations of opposite sign, joined by a ribbon of intrinsic stacking fault. Each lies 20 Å from the nearest other, and the cell was strained to cancel its mean stress, except along the line. The two cores are chemically unlike, and can carry opposite charges, which shifts each one's electrostatic potential. One dislocation takes the defect.", "method": "Plane-wave PAW DFT in our DFT code, at 0 K, with no vibrations or spin–orbit coupling. Every run has a cutoff of 330 eV (the middle of its fade, and below the program's default for many elements) and Gaussian smearing of 0.01 eV. r²SCAN relaxed the structures, at its own lattice. The values in HSE06 and a dielectric-dependent r²SCAN hybrid (10.3% exact exchange, which is 1/ε∞ in r²SCAN) are single points on those. Each supercell's energy follows our DFT code's search for lower electronic states, magnetic ones included. The reference is a perfect supercell of 576 atoms with the same length along the line. Forces are under 0.02 eV/Å, at the k-point (¼, ¼, ¼). Charged cells have Kumagai and Oba's correction, with r²SCAN's static permittivity (a mean of 12.7), and the two cells are aligned by the potential at the atoms farthest from the cores. A charge counts only where our own test finds its carriers bound to the defect, and not spread through the cell or along a core. A carrier that only a hybrid's own relaxation would trap is missed.", "search": "At the core the learned potential PET-MAD made 67 relaxations, from unlike sites and from random leaps. At each charge of the main search another learned potential relaxed 47 starts. DFT relaxed 33 structures: the lowest of those and some sites picked for their strain or bonding, and at other charges its own lowest and some with a bond opened. The perfect crystal was searched likewise, with 13 in DFT.", "known_errors": "This kind of calculation missed its small check against measurements. In Si, r²SCAN binds neutral O 44% and neutral B 90% more strongly than measured, and neutral Au 53% more weakly, though measurements average over sites. A weaker check of sites, mostly against images of nitride alloys, passed with 9 of 10: in eight cases in GaN, AlN and diamond (four from one experiment) r²SCAN puts the solute on the observed side of the core, as its size alone would, and in GaN it picks the dislocation that gathers more Al, but not the one that gathers more Mg. Binding energies in other hosts, and the charge levels, are unchecked. In 15 repeats, a cell with 1.8 times the atoms changed r²SCAN's binding by 0.025 eV (3%) on average, and by up to 0.08 eV (20%) for a charged dopant in GaAs. In 5, a longer line changed it by 0.016 eV (1%) on average. In 29 random cases, two searches from different seeds, one twice as wide and neither with exchanges of atoms, gave main values within 0.05 eV in 25. For a vacancy and an interstitial in SiC they differed by 0.6 and 0.7 eV (19 and 66%). In 6 cases the energy at some charge differed by over 0.1 eV, so the other charges and the levels are less sure. On 67 bindings in 14 semiconductors, r²SCAN in VASP differed by 0.024 eV (2%) on average, and at most by 0.18 eV (43%), for Cu in InP. That leaves out five in which VASP ended in another spin state, and those in which it gave no value. In 58 tests of r²SCAN, PBEsol and RPBE on small cells, these settings gave forces within 0.5% of those at 600 eV with the default cores.", "charge": {"at_the_core": 0, "in_the_perfect_crystal": 1}, "binding_energy_eV": {"r²SCAN": 0.74, "HSE06": 0.7, "dielectric-dependent r²SCAN hybrid": 0.75}, "by_charge": {"+2": {"r²SCAN at the core": "4 P at 2.32–2.39 Å, 0.0 μB, but not stable while the clean core is neutral, so the core itself may hold these carriers", "r²SCAN in the perfect crystal": "4 P at 2.38 Å, 0.0 μB"}, "+1": {"r²SCAN at the core": "4 P at 2.36–2.57 Å, 1.0 μB", "r²SCAN in the perfect crystal": "4 P at 2.47–2.48 Å, 1.0 μB"}, "0": {"r²SCAN at the core": "4 P at 2.45–2.80 Å, 0.0 μB", "r²SCAN in the perfect crystal": "4 P at 2.55 Å, 0.0 μB", "binding_eV": {"r²SCAN": 0.87, "HSE06": 0.93}}, "−1": {"r²SCAN at the core": "4 P at 2.37–2.93 Å, 1.0 μB, but not stable while the clean core is neutral, so the core itself may hold these carriers", "r²SCAN in the perfect crystal": "3 P at 2.47–2.48 Å, 1.0 μB, and metastable, as freeing carriers to a band gains 0.71 eV"}, "−2": {"r²SCAN at the core": "4 P at 2.36–2.79 Å, 0.0 μB, but not stable while the clean core is neutral, so the core itself may hold these carriers", "r²SCAN in the perfect crystal": "leaves electrons in a band"}}, "charge_levels": {"about": "Transitions between the charges that count, in eV above the perfect crystal's valence edge, so with no shallow, hydrogen-like ones. HSE06 has only the charges that r²SCAN makes stable in or near its gap, at the core or in the crystal. The core's are given only within the window in which the clean core stays neutral, as judged by the clean array's bands and by opening a bond to trap two carriers.", "r²SCAN": {"crystal's_gap": 1.03, "in_the_perfect_crystal": {"+2/+1": 0.32, "+1/0": 0.64}, "window": [0.49, 0.99], "at_the_core": "none found", "binding_eV_with_the_Fermi_level_at_the_window's_ends": [0.72, 0.87]}, "HSE06": {"crystal's_gap": 1.36, "in_the_perfect_crystal": {"+2/+1": 0.63, "+1/0": 0.91}, "window": [0.55, 1.29], "at_the_core": "none found", "binding_eV_with_the_Fermi_level_at_the_window's_ends": [0.5, 0.93]}}, "by_place": {"about": "r²SCAN's binding at each unlike place that it relaxed, with the charge 0 there and in the perfect crystal.", "columns": ["x from the core's middle (Å)", "y", "the clean site's volume (% over the crystal's)", "nearest atoms", "binding (eV)"], "rows": [[1.8, 0.4, 9.8, "4 P at 2.45–2.80 Å", 0.87], [-2.3, 0.4, 9.2, "4 P at 2.45–2.79 Å", 0.84], [-0.3, -2.8, 1.2, "4 P at 2.35–2.88 Å", 0.78], [-2.5, 0.7, 0.7, "4 P at 2.38–2.91 Å", 0.67], [2.0, 0.7, 0.2, "4 P at 2.38–2.89 Å", 0.65], [5.8, 0.6, -1.6, "4 P at 2.38–2.63 Å", 0.41], [0.9, -6.6, -2.6, "4 P at 2.39–2.65 Å", 0.21], [1.9, 0.5, 0.2, "4 P at 2.29–2.47 Å", 0.13], [-9.3, 10.8, 0.1, "4 P at 2.54–2.58 Å", 0.01, "between the dislocations"], [0.3, -6.0, -2.6, "3 P at 2.34–2.36 Å", -0.26]]}, "structures_in_r²SCAN": {"about": "Of the main states. Atoms are given in Å from the guest, with z along the line, and at the core y normal to {111}. The crystal's nearest neighbours are 2.56 Å apart. A Löwdin charge depends on its basis, and suits only a comparison of the two places.", "clean_core": {"period_ang": 8.35, "in_8.35_ang_of_line": {"rings_of_3_4_5_or_7_atoms": {"5": 3}, "atoms_without_their_four_usual_neighbours": {"P bonded to 3 In and 1 P": 2}}, "shortest_and_longest_bonds_ang": {"In–P": [2.51, 2.68], "P–P": [2.24, 2.24]}, "least_and_greatest_bond_angle_deg": [89, 127]}, "at_the_core": {"ang_from_the_core's_middle": 1.8, "side": "level with its middle", "clean_site's_Voronoi_volume_percent_over_the_crystal's": 9.8, "clean_site's_neighbours": {"P": 4}, "electron's_potential_energy_at_the_clean_site_over_the_far_atoms'_eV": -0.35, "nearest_atoms": "4 P at 2.45–2.80 Å", "ang_off_its_site": 0.38, "host_atoms_that_moved_over_0.3_bonds": 0, "Lowdin_charge_e": 0.26, "moment_added_to_the_cell_muB": 0.0, "atoms": ["As 0.00 0.00 0.00", "P -0.04 2.43 -0.30", "P 1.32 -0.64 1.97", "P 1.42 -0.60 -1.92", "P -2.02 -0.81 1.76", "In -2.09 -3.22 0.77", "In 1.49 -3.18 -1.76", "In -1.41 3.35 1.69", "In 0.30 0.15 -4.12", "In 0.17 0.14 4.19", "In 2.34 3.49 -0.21", "In 3.75 0.17 2.03", "In 1.48 -3.25 2.34", "P -0.93 -3.95 -1.47", "In 3.83 0.20 -2.08", "In -4.28 0.12 1.09", "In -1.37 3.39 -2.49", "P -2.11 -0.95 3.98"]}, "in_the_perfect_crystal": {"nearest_atoms": "4 P at 2.47–2.48 Å", "ang_off_its_site": 0.0, "host_atoms_that_moved_over_0.3_bonds": 0, "Lowdin_charge_e": 0.35, "moment_added_to_the_cell_muB": 1.0, "guest's_Hirshfeld_moment_muB": 0.09, "charge_correction_eV": 0.06, "atoms": ["As 0.00 0.00 0.00", "P 0.00 2.47 0.00", "P -2.33 -0.82 0.00", "P 1.17 -0.82 -2.03", "P 1.17 -0.82 2.03", "In -2.38 -3.42 0.00", "In 1.19 -3.42 -2.06", "In 1.19 -3.42 2.07", "In -1.22 3.39 -2.11", "In -1.22 3.39 2.11", "In 3.63 0.02 -2.07", "In 2.44 3.39 0.00", "In -3.60 0.02 2.11", "In -3.60 0.02 -2.11", "In 3.63 0.02 2.07", "In -0.03 0.02 -4.18", "In -0.03 0.02 4.18"]}}, "run_times": ["r²SCAN relaxation of the host alone in the dipole's cell, with a search for lower electronic states, in our DFT code (576 atoms): 53 s on one H100.", "a search of a defect's sites and shapes, with the learned potential PET-MAD, 2 runs (576 atoms): 232 to 331 s each on 16 vCPUs (AMD EPYC).", "r²SCAN relaxation of the defect in the dipole's cell, with a search for lower electronic states, in our DFT code, 33 runs (576 atoms): 54 to 243 s each on one H100.", "relaxations with a learned potential, and not DFT, 10 runs (576 atoms): 3 to 10 s each on one shared H100.", "r²SCAN relaxation of the host after the guest has left, in the dipole's cell, with a search for lower electronic states, in our DFT code, 2 runs (576 atoms): 53 to 84 s each on one H100.", "HSE06 single point of the defect in the dipole's cell, with a search for lower electronic states, in our DFT code, 4 runs (576 atoms): 144 to 147 s each on one H100.", "HSE06 single point of the host alone in the dipole's cell, with a search for lower electronic states, in our DFT code (576 atoms): 116 s on one H100.", "r²SCAN relaxation of carriers that the clean core traps, in the dipole's cell, with a search for lower electronic states, in our DFT code, 2 runs (576 atoms): 64 to 370 s each on one H200.", "HSE06 single point of carriers that the clean core traps, in the dipole's cell, with a search for lower electronic states, in our DFT code (576 atoms): 123 s on one H100.", "dielectric-dependent r²SCAN hybrid single point of the defect in the dipole's cell, with a search for lower electronic states, in our DFT code (576 atoms): 188 s on one H100.", "dielectric-dependent r²SCAN hybrid single point of the host alone in the dipole's cell, with a search for lower electronic states, in our DFT code (576 atoms): 146 s on one H200.", "r²SCAN relaxation of the host alone in the perfect supercell, with a search for lower electronic states, in our DFT code (576 atoms): 46 s on one H100.", "r²SCAN relaxation of the defect in the perfect supercell, with a search for lower electronic states, in our DFT code, 13 runs (576 atoms): 53 to 323 s each on one H100.", "HSE06 single point of the defect in the perfect supercell, with a search for lower electronic states, in our DFT code, 3 runs (576 atoms): 137 to 148 s each on one H100.", "HSE06 single point of the host alone in the perfect supercell, with a search for lower electronic states, in our DFT code (576 atoms): 111 s on one H200.", "dielectric-dependent r²SCAN hybrid single point of the defect in the perfect supercell, with a search for lower electronic states, in our DFT code (576 atoms): 182 s on one H100.", "dielectric-dependent r²SCAN hybrid single point of the host alone in the perfect supercell, with a search for lower electronic states, in our DFT code (576 atoms): 148 s on one H200."]}